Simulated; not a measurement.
{"formula": "HgCd2O3", "space_group": "Imm2", "property": "plasma frequency and Fermi velocity", "method": {"name": "r²SCAN", "program": "The DFT code and BoltzTraP2 26.3.1", "known_error": "In our tests on 28 metals, its plasma frequencies missed the measured ones by 13% in the median and were mostly too high, most of all in the magnets Fe and FeSn, at 1.7 and 2.6 times the measured."}, "notes": ["The remaining notes are on the crystal's structure and ground state.", "The ground state's two gaps alone don't show whether spin–orbit coupling has inverted the bands."], "caution": "Some of these results are doubtful; see the notes after them.", "values": {"plasma_frequency_eV": null, "rms_fermi_velocity_1e5_m_per_s": null, "resistivity_times_mean_free_path_1e-16_ohm_m2": null}, "structure": {"cell": {"a": 3.616, "b": 10.871, "c": 5.12}, "sites": [["Hg", "2a", 0, 0, 0], ["Cd", "4d", 0, 0.3329, 0.0072], ["O", "2b", 0, 0.5, 0.7689], ["O", "4d", 0, 0.1714, 0.7496]], "relaxed_in": "r²SCAN", "starting_structure": "a calculated one from the Alexandria database"}, "ground_state": {"method": "r²SCAN", "program": "dft", "energy_above_hull_meV_per_atom": 136, "magnetic_order": "none"}, "notes_on_the_results": {"notes": ["BoltzTraP2 interpolated the bands from 2236 irreducible k-points. The sums over the Fermi surface are at 300 K, without spin–orbit coupling. The plasma frequency is Drude's, unscreened. All electrons are taken to have one mean free path λ, which isn't calculated. Correlations that make electrons heavier are left out. The figures below failed a check, so they are only a guide, and aren't given as values.", "The plasma frequency is 0.27 eV along a, 0.26 along b and 0.25 along c, with a root mean square of 0.26. The root-mean-square velocity is 2.05 × 10⁵ m/s. On their own k-mesh, these sums have 0.010 states per eV and atom at the Fermi level.", "The resistivity times λ is 1700 × 10⁻¹⁶ Ω m² along a, 1900 along b and 2000 along c, with a harmonic mean of 1900. A product of over 999 isn't given as a value, since it is only rough, and the k-mesh's noise can make it far too low.", "With under 0.02 states per eV and atom at the Fermi level the sums are unsure, since the k-meshes may miss or misjudge such small pockets of carriers. The valence and conduction bands overlap by next to nothing, if at all, so the number of carriers depends strongly on the temperature.", "The remaining notes are on the crystal's structure and ground state.", "Another structure of this formula, one from Alexandria in space group R-3m, lies 130 meV per atom below the crystal.", "The ground state's bands, in r²SCAN, touch or overlap only slightly, and that functional can close a real gap."]}, "run_times": {"this_property": ["r²SCAN single point with band energies (6 atoms, 480 k-points, bands at 162 k-points): 21 s on 4 vCPUs (AMD EPYC).", "r²SCAN single point with band energies, 6 runs (6 atoms, 480 k-points): from 8 s (bands at 320 k-points) to 23 s (bands at 2,236 k-points) on 16 vCPUs (AMD EPYC), summing to 79 s.", "BoltzTraP2, band interpolation and Boltzmann transport, 4 runs (6 atoms, 3 bands): from 2 s (162 irreducible k-points) to 23 s (2,236 irreducible k-points) on 4 vCPUs (AMD EPYC), summing to 33 s.", "Together these used 25 vCPU-minutes."]}}